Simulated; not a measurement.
{"material": "amorphous Ta₅₉Ba₂₃Si₁₈ oxide", "family": "optical oxide films and glasses", "design": {"base": "Ta", "second": "Si", "second_percent": 18, "third": "Ba", "third_percent": 23, "fourth": null, "fourth_percent": 0}, "nominal_atomic_percent": {"Ba": 7.5, "O": 67.37, "Si": 5.87, "Ta": 19.25}, "method": "One cell of this glass, which learned potentials quenched from the melt and DFT then relaxed. One cell's values scatter about the glass's. Springs kept the hot anions from pairing. So fast a quench leaves more disorder than a real glass has, and the composition may really crystallise or unmix. VASP then calculated the cells in r²SCAN+rVV10 at one k-point, without spin. A cell counts as relaxed if no force is over 0.15 eV/Å. A learned potential proposes how the ions follow a strain or a field, and directions in which it slides are pinned. That can leave one cell's modulus a fifth too high. The moduli are Voigt's averages, an upper bound. Neighbours are counted within 1.32 times the cation's usual distance to its three nearest anions, and their means are over the cations. The mean bond length averages each kind of bond's median. The formation energy is from the elements' crystals and molecules, whose runs had their own cutoff and k-meshes, with no correction. The electrons' responses are plain r²SCAN's. The spectrum is of independent electrons on a finer mesh, with the empty bands raised by HSE06's shift. Tauc's line is fitted where α is 30,000 to 200,000 per cm, and no gap is given where it ends well below the cells' lowest transitions. The index is at 633 nm, from ε∞ in a finite field, with that spectrum's dispersion.", "check_against_measurements": {"summary": "Against measurements on dense films and bulk glasses of oxides and oxynitrides, this method's mean error, and its root-mean-square error in a change, were: density 1% low and 5% (45 cases); Young's modulus 18% low and 21% (29 cases); index 1% high and 3% (34 cases); dielectric constant κ 3% low and 37% (76 cases); Tauc gap 13% low and 23% (31 cases, and 1 with no value). Over amorphous materials of all sorts, they were 1% high and 2% for 50 bond lengths, and 1% high and 13% for 53 coordination numbers. No formation energy or thermal conductivity was compared.", "properties": {"density": {"bar": "met", "least_change_taken_as_resolved": "12%"}, "Young's modulus": {"bar": "missed, with an error in a change of 21% (23% among films), against a bar of 11% and 64% for predicting no change", "least_change_taken_as_resolved": "26%"}, "refractive index": {"bar": "missed, with an error in a change of 4.1% among films, against a bar of 3.5% and 19% for predicting no change", "least_change_taken_as_resolved": "7%"}, "dielectric constant κ": {"bar": "missed, with an error in a change of 37% (45% among films), against a bar of 15% and 90% for predicting no change", "least_change_taken_as_resolved": "57%"}, "Tauc gap": {"bar": "missed, with an error in a change of 23%, against a bar of 9% and 39% for predicting no change", "least_change_taken_as_resolved": "26%"}, "mean bond length": {"bar": "missed, with an error in a change of 2.7% among films, against a bar of 2% and 22% for predicting no change", "least_change_taken_as_resolved": "4%"}, "mean coordination number": {"bar": "missed, with an error in a change of 13% (15% among films), against a bar of 10% and 69% for predicting no change", "least_change_taken_as_resolved": "17%"}}}, "atoms_in_the_cell": {"Ba": 8, "O": 70, "Si": 6, "Ta": 20}, "density_g_per_cm3": 6.378, "youngs_modulus_gpa": 85.794, "mean_coordination": 5.853, "mean_bond_length_angstrom": 2.188, "formation_energy_ev_per_atom": -3.142, "static_dielectric_constant": 14.731, "refractive_index": 1.936, "tauc_gap_ev": 4.949, "bulk_modulus_gpa": 58.671, "shear_modulus_gpa": 34.146, "electronic_dielectric_constant": 3.623, "hse06_gap_between_levels_at_gamma_ev": 4.626, "failures": [], "structure_from_the_learned_potential": {"cubic_cell_side_angstrom": 11.674, "positions_angstrom": {"Ba": [[3.545, 10.995, 7.2], [8.234, 7.946, 1.032], [7.402, 2.37, 5.504], [8.447, 11.286, 8.419], [5.504, 9.62, 3.745], [0.876, 0.104, 2.511], [2.357, 7.216, 5.544], [3.156, 3.493, 11.496]], "O": [[5.306, 2.081, 4.072], [3.758, 3.159, 2.496], [7.229, 10.27, 1.748], [0.672, 9.227, 4.648], [0.414, 2.056, 4.284], [0.381, 9.186, 1.995], [0.342, 9.359, 11.108], [2.625, 3.31, 5.049], [0.038, 6.328, 11.431], [6.855, 8.613, 8.384], [3.555, 5.539, 3.73], [7.6, 10.165, 10.69], [2.462, 10.483, 9.669], [1.75, 7.758, 9.39], [3.056, 1.926, 7.085], [10.987, 8.024, 8.99], [1.152, 6.765, 2.937], [9.675, 8.966, 3.44], [8.969, 2.114, 7.592], [8.811, 5.688, 4.308], [7.657, 11.178, 5.226], [4.311, 1.326, 10.21], [10.502, 11.169, 4.587], [1.857, 1.283, 10.239], [10.251, 2.508, 9.941], [6.34, 6.457, 6.275], [0.421, 2.183, 7.887], [3.562, 8.113, 3.175], [9.705, 3.173, 4.651], [8.373, 3.404, 0.13], [10.381, 2.002, 2.303], [10.636, 5.095, 9.132], [0.262, 4.075, 6.008], [5.589, 2.182, 8.158], [2.286, 10.431, 0.699], [1.136, 9.604, 7.303], [11.084, 3.874, 0.652], [5.908, 0.981, 1.426], [3.133, 1.096, 0.971], [3.653, 3.92, 8.594], [6.873, 5.59, 11.451], [1.169, 0.36, 5.953], [3.65, 11.624, 3.438], [11.345, 11.24, 9.022], [4.577, 8.653, 6.462], [5.585, 10.916, 8.655], [5.862, 3.313, 10.649], [4.985, 10.733, 11.324], [6.055, 8.174, 11.425], [8.736, 0.746, 0.604], [5.878, 6.085, 9.084], [1.916, 5.061, 1.372], [11.339, 1.068, 11.56], [4.899, 3.684, 6.191], [11.146, 6.765, 4.983], [11.289, 4.414, 3.263], [7.923, 4.163, 9.369], [3.495, 5.819, 10.264], [4.478, 6.139, 0.927], [7.776, 8.345, 5.162], [4.551, 8.207, 9.452], [2.269, 7.799, 0.699], [3.708, 6.367, 7.552], [10.441, 6.77, 2.069], [9.394, 4.779, 6.844], [1.494, 5.342, 8.645], [10.0, 9.819, 6.632], [7.008, 1.031, 10.239], [6.617, 7.315, 3.017], [6.125, 4.751, 4.155]], "Si": [[1.349, 9.101, 0.672], [4.279, 2.94, 7.472], [10.868, 2.845, 3.58], [3.113, 5.46, 8.734], [7.265, 4.14, 10.882], [5.751, 1.888, 9.785]], "Ta": [[0.043, 10.495, 5.872], [7.107, 6.403, 4.509], [5.247, 6.61, 10.792], [7.114, 11.497, 0.403], [4.416, 1.332, 2.516], [0.174, 6.448, 9.579], [9.953, 2.253, 0.39], [1.312, 2.404, 6.067], [4.345, 3.891, 4.256], [10.404, 5.011, 5.27], [11.294, 7.948, 3.328], [5.899, 9.54, 9.827], [0.155, 1.269, 9.566], [3.111, 6.697, 2.107], [3.269, 11.577, 11.089], [9.448, 3.671, 8.468], [0.109, 5.397, 1.507], [8.889, 9.843, 5.038], [0.845, 9.347, 9.229], [5.468, 7.445, 7.626]]}}, "structure_relaxed_by_dft": {"cubic_cell_side_angstrom": 11.607, "positions_angstrom": {"Ba": [[3.548, 10.929, 7.09], [8.194, 7.885, 1.01], [7.346, 2.355, 5.469], [8.383, 11.195, 8.36], [5.456, 9.562, 3.74], [0.852, 0.065, 2.526], [2.306, 7.2, 5.542], [3.156, 3.485, 11.444]], "O": [[5.208, 2.03, 4.119], [3.697, 3.141, 2.522], [7.192, 10.183, 1.788], [0.65, 9.239, 4.579], [0.439, 2.06, 4.293], [0.372, 9.123, 1.948], [0.338, 9.294, 11.003], [2.588, 3.408, 5.098], [0.074, 6.27, 11.335], [6.85, 8.56, 8.354], [3.56, 5.556, 3.739], [7.556, 10.086, 10.654], [2.456, 10.425, 9.571], [1.769, 7.703, 9.302], [3.052, 1.904, 7.057], [10.924, 7.97, 8.892], [1.148, 6.742, 2.928], [9.612, 8.964, 3.37], [8.956, 2.054, 7.516], [8.775, 5.676, 4.187], [7.553, 11.127, 5.216], [4.288, 1.334, 10.146], [10.399, 11.159, 4.596], [1.841, 1.287, 10.188], [10.158, 2.46, 9.907], [6.365, 6.371, 6.233], [0.393, 2.254, 7.883], [3.494, 8.119, 3.163], [9.643, 3.164, 4.636], [8.34, 3.385, 0.165], [10.347, 1.972, 2.314], [10.62, 5.013, 9.046], [0.214, 4.084, 6.002], [5.597, 2.162, 8.114], [2.278, 10.364, 0.671], [1.175, 9.483, 7.191], [11.067, 3.81, 0.654], [5.852, 0.954, 1.476], [3.095, 1.097, 0.973], [3.658, 3.89, 8.572], [6.868, 5.586, 11.394], [1.121, 0.387, 6.001], [3.534, 11.537, 3.461], [11.306, 11.162, 8.859], [4.605, 8.604, 6.399], [5.563, 10.875, 8.587], [5.838, 3.308, 10.607], [4.969, 10.695, 11.261], [5.964, 8.152, 11.393], [8.682, 0.72, 0.67], [5.863, 6.039, 9.043], [1.935, 5.029, 1.399], [11.25, 0.976, 11.479], [4.903, 3.683, 6.176], [11.065, 6.778, 4.982], [11.234, 4.406, 3.26], [7.904, 4.116, 9.318], [3.448, 5.804, 10.192], [4.47, 6.05, 0.937], [7.718, 8.298, 5.078], [4.519, 8.156, 9.38], [2.277, 7.734, 0.663], [3.745, 6.313, 7.47], [10.388, 6.736, 2.037], [9.253, 4.778, 6.789], [1.501, 5.318, 8.478], [9.905, 9.724, 6.583], [6.991, 1.02, 10.217], [6.509, 7.263, 2.964], [6.114, 4.679, 4.102]], "Si": [[1.345, 9.032, 0.637], [4.279, 2.918, 7.443], [10.817, 2.838, 3.58], [3.112, 5.431, 8.653], [7.25, 4.128, 10.831], [5.742, 1.88, 9.742]], "Ta": [[0.017, 10.447, 5.872], [7.065, 6.351, 4.436], [5.202, 6.57, 10.75], [7.06, 11.412, 0.44], [4.339, 1.306, 2.545], [0.201, 6.396, 9.479], [9.898, 2.215, 0.402], [1.296, 2.43, 6.075], [4.313, 3.885, 4.258], [10.314, 5.015, 5.243], [11.226, 7.923, 3.311], [5.85, 9.493, 9.779], [0.13, 1.248, 9.52], [3.101, 6.663, 2.114], [3.233, 11.526, 11.008], [9.415, 3.625, 8.384], [0.117, 5.363, 1.497], [8.814, 9.819, 4.976], [0.843, 9.287, 9.126], [5.49, 7.383, 7.561]]}}, "run_times": ["melt and quench on the learned potential PET-MAD-S 1.6 (with VASP's single points, to correct its pressure), 6 runs (102 to 104 atoms): 9,008 to 10,919 s each on 4 vCPUs (AMD EPYC).", "r²SCAN+rVV10 relaxation in VASP, 6 runs (102 to 104 atoms): 922 to 2,841 s each on 16 vCPUs (AMD EPYC).", "r²SCAN response to a field in VASP, 4 runs (102 to 104 atoms): 1,954 to 3,166 s each on 16 vCPUs (AMD EPYC).", "r²SCAN+rVV10 force constants in VASP, 4 runs (102 to 104 atoms): 578 to 1,176 s each on 16 vCPUs (AMD EPYC, Intel Xeon).", "r²SCAN+rVV10 elastic constants in VASP, 6 runs (102 to 104 atoms): 1,061 to 2,107 s each on 16 vCPUs (AMD EPYC, Intel Xeon).", "HSE06 levels in VASP, 4 runs (102 to 104 atoms): 272 to 440 s each on 16 vCPUs (AMD EPYC).", "r²SCAN optical spectrum in VASP, 4 runs (102 to 104 atoms): 741 to 1,504 s each on 16 vCPUs (AMD EPYC)."]}